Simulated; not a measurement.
{"formula": "TlBiSnS3", "space_group": "P2_1/m", "property": "one free layer's structure and bands, and the energy to peel it off the crystal", "method": {"name": "r²SCAN+rVV10, with HSE06 for the gap that is marked so", "program": "dft", "known_error": "In our tests its exfoliation energies lay within the wide scatter of measurements for three crystals and 35% under the one measurement for a fourth, the gaps of 11 monolayers were on average a fifth narrower than tunnelling spectra give on a substrate (which itself narrows them), and the ionisation energies of three dichalcogenides were within 0.15 eV of the usual values on a substrate, so that with the narrow gaps their affinities came out 0.4 to 0.6 eV too large, while wide-gap BN's ionisation energy was 1.5 eV too small. Those tests were all without HSE06."}, "notes": ["Energies are for each Å² that the layer has in the crystal.", "The layer's other figures leave out spin–orbit coupling.", "The layer was relaxed with about 14 Å of vacuum between its images, keeping its symmetry, and wasn't tested for distortions or unstable vibrations. Its cell is converged to about 0.3% by its stress, with any steps made between relaxations in fixed cells.", "The space group and the ground state are the bulk crystal's, as are the sizes of the errors in the later notes, though their warnings about the method hold for the layer too.", "The remaining notes are on the crystal's structure and ground state.", "The ground state's two gaps alone don't show whether spin–orbit coupling has inverted the bands.", "Without spin–orbit coupling, the gap in r²SCAN+rVV10 of a compound of Pb, Bi or Po can be far wider than the real one, as it is in PbTe and Bi₂Te₃.", "With spin–orbit coupling a gap in r²SCAN+rVV10 is usually too narrow, unless the bands are inverted, so it needn't be nearer the real one than the gap without."], "caution": "Some of these results are doubtful; see the notes after them.", "structure": {"free_layer": {"layer_group_in_its_standard_setting": "p2_1/m11", "cell": {"a": 3.963, "b": 7.739, "gamma": 90.0}, "columns": ["element", "x", "y", "height_Å"], "atoms": [["Tl", 0.25, 0.9314, -1.799], ["Tl", 0.75, 0.0686, 1.799], ["Bi", 0.75, 0.4401, -1.672], ["Bi", 0.25, 0.5599, 1.672], ["Sn", 0.25, 0.3163, -4.899], ["Sn", 0.75, 0.6837, 4.899], ["S", 0.75, 0.1654, -3.619], ["S", 0.25, 0.5777, -3.298], ["S", 0.25, 0.2755, -0.035], ["S", 0.75, 0.7245, 0.035], ["S", 0.75, 0.4223, 3.298], ["S", 0.25, 0.8346, 3.619]], "relaxed_in": "r²SCAN+rVV10"}, "bulk_crystal": {"cell": {"a": 8.095, "b": 4.074, "c": 9.478, "beta": 94.88}, "sites": [["Tl", "2e", 0.0894, 0.25, 0.1841], ["Bi", "2e", 0.4043, 0.25, 0.833], ["Sn", "2e", 0.7434, 0.25, 0.512], ["S", "2e", 0.139, 0.25, 0.6386], ["S", "2e", 0.4768, 0.25, 0.3364], ["S", "2e", 0.7311, 0.25, 0.0029]], "relaxed_in": "r²SCAN+rVV10", "starting_structure": "a calculated one from the Alexandria database"}}, "values": {"exfoliation_energy_meV_per_Å2": 35.8, "exfoliation_energy_meV_per_atom": 98, "exfoliation_energy_without_relaxing_the_layer_meV_per_Å2": 44.6, "layer_band_gap_eV": 1.46, "layer_gap_is_direct": true, "layer_valence_top_at": "Γ", "layer_conduction_bottom_at": "Γ", "layer_band_gap_hse06_eV": 1.77, "layer_band_gap_with_spin_orbit_eV": 1.06, "layer_ionisation_energy_eV": 4.99, "layer_electron_affinity_eV": 3.53, "layer_magnetic_order": "none", "layer_thickness_between_outermost_nuclei_Å": 9.8, "layer_strain_when_freed_percent": {"least": -4.4, "greatest": -2.7}, "layer_spacing_in_the_crystal_Å": 9.44, "shortest_contact_between_layers_Å": 3.13}, "ground_state": {"method": "r²SCAN+rVV10", "program": "dft", "energy_above_hull_meV_per_atom": 14, "magnetic_order": "none"}, "notes_on_the_results": {"notes": ["Where the edges lie is less sure than the gap, since other valleys may come close.", "In HSE06, by the DFT code, at the same positions and without spin–orbit coupling, the layer's gap is 1.77 eV, direct or nearly so. The crystal's gap in HSE06 is 1.19 eV.", "In the DFT code's r²SCAN+rVV10, the layer's gap is 1.06 eV with spin–orbit coupling and 1.46 eV without.", "The shortest contact between the crystal's layers is Sn–S, which may be partly a chemical bond, unlike those in the van der Waals crystals of our tests.", "The longer bonds between the layers would make the crystal count as three-dimensional if all were about 0.1 Å shorter, so calling it layered says little about how firmly the layers hold."]}, "run_times": {"this_property": ["r²SCAN+rVV10 single point, 6 runs (12 atoms, 128 k-points): 6 to 17 s each on 16 vCPUs, summing to 69 s.", "r²SCAN+rVV10 single point, 3 runs (12 atoms, cell with vacuum): from 10 s (18 k-points) to 16 s (15 k-points) on 4 vCPUs, summing to 42 s.", "r²SCAN+rVV10 relaxation in a fixed cell, 6 runs (12 atoms, 32 k-points, cell with vacuum): from 11 s to 21 s (both of those: 4 steps) on 16 vCPUs (AMD EPYC), summing to 88 s.", "r²SCAN+rVV10 single point with band energies, 4 runs (12 atoms, 18 k-points, cell with vacuum): from 12 s to 24 s (both of those: bands at 12 k-points) on 16 vCPUs, summing to 62 s.", "HSE06 single point with band energies (12 atoms, 18 k-points, bands at 3 k-points, cell with vacuum): 21 s on 32 vCPUs (AMD EPYC).", "HSE06 single point with band energies (12 atoms, 72 k-points, bands at 6 k-points): 28 s on 16 vCPUs (AMD EPYC).", "r²SCAN+rVV10+SOC single point with band energies, 2 runs (12 atoms, 15 k-points, cell with vacuum): 14 s (bands at 12 k-points) and 20 s (with a search for the band edges over many further k-points) on 16 vCPUs.", "Together these used 89 vCPU-minutes."]}}